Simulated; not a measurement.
{"formula": "CuSn", "space_group": "P6_3/mmc", "property": "relaxed structure and formation energy", "method": {"name": "r²SCAN", "program": "dft", "known_error": "On alloys and other crystals with few anions or none in our tests, it missed measured formation enthalpies by 0.05 eV per atom and volumes by 1.5% on average."}, "notes": ["A learned potential took the relaxation's first steps, and DFT finished it. No distortion of lower symmetry was looked for, except any that an order of spins or orbitals brings, so the crystal may be unstable against one.", "The values with spin–orbit coupling rest on a further run, with no atom moved. All the others leave it out.", "The hull is built from a list of measured and predicted phases of these elements, in the same method. Most of those were relaxed by a learned potential and then loosely by DFT, which in a few left the potential's cell as it was.", "In our tests the cohesive energies of 22 transition metals missed by 0.4 eV per atom on average, and a compound carries its elements' errors in proportion.", "The states at the Fermi level are averaged over about 0.1 eV.", "The formation energy is relative to fcc Cu and grey Sn.", "Our list of phases has no other structure of this formula, so none was compared.", "r²SCAN puts grey tin, the reference for Sn, about 0.1 eV per atom too far below white tin, the metal (against the real difference in Mehl et al., arXiv:2010.07168). So a metal's formation energy can be about 0.1 eV too high for each Sn atom, as our fit to measured intermetallics also finds, with a wide scatter. That changes its energy above the hull only where elemental Sn is a competing phase."], "structure": {"cell": {"a": 4.135, "c": 5.021}, "sites": [["Cu", "2a", 0, 0, 0], ["Sn", "2c", "1/3", "2/3", 0.25]], "relaxed_in": "r²SCAN", "before_relaxation": {"source": "a calculated one from the Materials Project", "space_group": "P6_3/mmc", "cell": {"a": 4.138, "c": 5.023}, "sites": [["Cu", "2a", 0, 0, 0], ["Sn", "2c", "1/3", "2/3", 0.25]]}}, "values": {"formation_energy_eV_per_atom": 0.011, "energy_above_hull_meV_per_atom": 11, "cohesive_energy_eV_per_atom": 3.57, "band_gap_eV": 0.0, "states_at_fermi_level_per_eV_per_atom": 0.31, "unenhanced_sommerfeld_coefficient_mJ_per_K2_per_mol_of_atoms": 0.73, "density_g_per_cm3": 8.14, "volume_Å3_per_atom": 18.58, "magnetic_order": "none", "formation_energy_with_spin_orbit_eV_per_atom": 0.014, "band_gap_with_spin_orbit_eV": 0.0, "states_at_fermi_level_with_spin_orbit_per_eV_per_atom": 0.31, "dimensions_of_bonding": 3, "is_polar": false, "nearest_neighbours_Å": {"Cu–Cu": 2.51, "Cu–Sn": 2.7}, "neighbours": {"Cu": "2 Cu at 2.51 Å and 6 Sn at 2.70 Å", "Sn": "6 Cu at 2.70 Å"}, "shortest_distances_of_other_pairs_Å": {"Sn–Sn": 3.46}, "lowest_mixture_of_other_formulas": [{"formula": "Cu", "share_of_atoms": 0.5}, {"formula": "Sn", "share_of_atoms": 0.5}], "energy_above_that_mixture_meV_per_atom": 11}, "measured": ["Measured: volume 19.33 Å³/atom (diffraction)."], "notes_on_the_results": {"notes": ["The relaxed crystal is itself among the listed phases, one from the Materials Project, and the Materials Project or the COD lists a sample in its space group.", "No lower state came from starting with parallel spins."]}, "run_times": {"relaxation_and_ground_state": ["r²SCAN single point, 4 runs (4 atoms): from 2 s (567 k-points, light settings) to 10 s (180 k-points, spin-polarised) on 4 vCPUs, summing to 22 s.", "r²SCAN relaxation (4 atoms, 648 k-points, 4 steps): 11 s on 4 vCPUs (AMD EPYC).", "r²SCAN relaxation (4 atoms, 3,328 k-points, 5 steps): 17 s on 16 vCPUs (Intel Xeon).", "r²SCAN single point with band energies (4 atoms, 800 k-points, bands at 228 k-points): 6 s on 4 vCPUs (AMD EPYC).", "r²SCAN single point with density of states (4 atoms, 2,352 k-points): 9 s on 4 vCPUs (AMD EPYC).", "r²SCAN+SOC single point with density of states (4 atoms, 2,352 k-points): 31 s on 16 vCPUs (AMD EPYC).", "Together these used 16 vCPU-minutes."]}}